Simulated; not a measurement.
{"formula": "Na2CrTi3(PO4)6", "space_group": "P1", "property": "electric field gradients and quadrupole couplings", "method": {"name": "r²SCAN+U (U = 1 eV on Cr and 1.4 eV on Ti)", "program": "dft", "known_error": "In our tests on 74 crystals, none a known magnet or with a U, 83 quadrupole couplings lay typically 10% from the measured ones, but small ones can be far off, and in four salts with nearly degenerate d orbitals Fe's Mössbauer splittings were mostly 1.6 to 3 times too large."}, "notes": ["The gradients are for atoms at rest. Vzz is the tensor's principal value of largest size. A coupling is the size of eQVzz/h, for the isotope's tabulated quadrupole moment Q (Stone, IAEA, INDC(NDS)-0833, 2021). A site's number counts its element's sites in the structure's order.", "The gradients are those of the magnetic state, whose order, uneven filling of the orbitals or slight distortion can give a site a gradient or an asymmetry that the structure's symmetry forbids. Where it makes a site's atoms differ, the largest is given. An NQR line leaves out the hyperfine field of that order, which would split it.", "The remaining notes are on the crystal's structure and ground state.", "r²SCAN+U can choose the wrong magnetic order, or give one to a crystal that really has none.", "With a U, an order of the d orbitals can distort a crystal far more than it really does."], "caution": "Some of these results are doubtful; see the notes after them.", "structure": {"cell": {"a": 8.496, "b": 8.501, "c": 8.718, "alpha": 119.07, "beta": 90.03, "gamma": 119.83}, "sites": [["Na", "1a", 0, 0, 0], ["Na", "1a", 0.499, 0.0023, 0.5021], ["Cr", "1a", 0.6438, 0.2913, 0.9327], ["Ti", "1a", 0.1445, 0.292, 0.4333], ["Ti", "1a", 0.3561, 0.716, 0.0687], ["Ti", "1a", 0.8576, 0.7146, 0.5685], ["P", "1a", 0.0332, 0.7874, 0.248], ["P", "1a", 0.2549, 0.7952, 0.7499], ["P", "1a", 0.4629, 0.4981, 0.2458], ["P", "1a", 0.5388, 0.5013, 0.7535], ["P", "1a", 0.7506, 0.2163, 0.2483], ["P", "1a", 0.96, 0.2175, 0.7527], ["O", "1a", 0.0044, 0.7961, 0.4248], ["O", "1a", 0.0609, 0.9874, 0.2632], ["O", "1a", 0.0819, 0.8084, 0.7414], ["O", "1a", 0.132, 0.4222, 0.9234], ["O", "1a", 0.2113, 0.5842, 0.5751], ["O", "1a", 0.2178, 0.7974, 0.2361], ["O", "1a", 0.2796, 0.3377, 0.2591], ["O", "1a", 0.2915, 0.7957, 0.9223], ["O", "1a", 0.3677, 0.3684, 0.5816], ["O", "1a", 0.4279, 0.9855, 0.7574], ["O", "1a", 0.4414, 0.6626, 0.2384], ["O", "1a", 0.4893, 0.3574, 0.0668], ["O", "1a", 0.5078, 0.6389, 0.928], ["O", "1a", 0.5571, 0.3346, 0.7615], ["O", "1a", 0.5778, 0.0228, 0.2397], ["O", "1a", 0.6321, 0.63, 0.4177], ["O", "1a", 0.7076, 0.2102, 0.0736], ["O", "1a", 0.7226, 0.6591, 0.7392], ["O", "1a", 0.7761, 0.2096, 0.7671], ["O", "1a", 0.7933, 0.424, 0.4244], ["O", "1a", 0.862, 0.5861, 0.0766], ["O", "1a", 0.9228, 0.2025, 0.2549], ["O", "1a", 0.9321, 0.0189, 0.7397], ["O", "1a", 0.9902, 0.2121, 0.5774]], "relaxed_in": "r²SCAN+U (U = 1 eV on Cr and 1.4 eV on Ti)", "starting_structure": "a calculated one from the Materials Project"}, "values": {"sites": {"Na1": {"Vzz_1e21_V_per_m2": -1.07, "asymmetry": 0.12, "Vzz_axis": "at 36° to its shortest bond (to O)", "isotope": "23Na", "quadrupole_coupling_size_MHz": 2.7, "highest_NQR_line_MHz": 1.35}, "Na2": {"Vzz_1e21_V_per_m2": -1.17, "asymmetry": 0.15, "Vzz_axis": "at 33° to its shortest bond (to O)", "isotope": "23Na", "quadrupole_coupling_size_MHz": 2.95, "highest_NQR_line_MHz": 1.48}, "Cr": {"Vzz_1e21_V_per_m2": -7.39, "asymmetry": 0.77, "isotope": "53Cr", "quadrupole_coupling_size_MHz": 26.8, "highest_NQR_line_MHz": 14.7}, "Ti1": {"Vzz_1e21_V_per_m2": -0.98, "asymmetry": 0.06, "isotope": "49Ti", "quadrupole_coupling_size_MHz": 5.88, "highest_NQR_line_MHz": 1.26}, "Ti2": {"Vzz_1e21_V_per_m2": 0.68, "asymmetry": 0.43, "isotope": "49Ti", "quadrupole_coupling_size_MHz": 4.08, "highest_NQR_line_MHz": 0.857}, "Ti3": {"Vzz_1e21_V_per_m2": 0.59, "asymmetry": 0.4, "isotope": "49Ti", "quadrupole_coupling_size_MHz": 3.54, "highest_NQR_line_MHz": 0.747}, "P1": {"Vzz_1e21_V_per_m2": 0.8, "asymmetry": 0.56}, "P2": {"Vzz_1e21_V_per_m2": 1.33, "asymmetry": 0.8}, "P3": {"Vzz_1e21_V_per_m2": 1.09, "asymmetry": 0.31}, "P4": {"Vzz_1e21_V_per_m2": 0.97, "asymmetry": 0.32}, "P5": {"Vzz_1e21_V_per_m2": 1.25, "asymmetry": 0.32}, "P6": {"Vzz_1e21_V_per_m2": 0.73, "asymmetry": 0.98}, "O1": {"Vzz_1e21_V_per_m2": 9.5, "asymmetry": 0.08, "isotope": "17O", "quadrupole_coupling_size_MHz": 5.88, "highest_NQR_line_MHz": 1.76}, "O2": {"Vzz_1e21_V_per_m2": 9.55, "asymmetry": 0.25, "isotope": "17O", "quadrupole_coupling_size_MHz": 5.91, "highest_NQR_line_MHz": 1.75}, "O3": {"Vzz_1e21_V_per_m2": 9.44, "asymmetry": 0.27, "isotope": "17O", "quadrupole_coupling_size_MHz": 5.84, "highest_NQR_line_MHz": 1.73}, "O4": {"Vzz_1e21_V_per_m2": 9.65, "asymmetry": 0.08, "isotope": "17O", "quadrupole_coupling_size_MHz": 5.98, "highest_NQR_line_MHz": 1.79}, "O5": {"Vzz_1e21_V_per_m2": 9.69, "asymmetry": 0.09, "isotope": "17O", "quadrupole_coupling_size_MHz": 6.0, "highest_NQR_line_MHz": 1.8}, "O6": {"Vzz_1e21_V_per_m2": 9.54, "asymmetry": 0.24, "isotope": "17O", "quadrupole_coupling_size_MHz": 5.91, "highest_NQR_line_MHz": 1.75}, "O7": {"Vzz_1e21_V_per_m2": 9.48, "asymmetry": 0.22, "isotope": "17O", "quadrupole_coupling_size_MHz": 5.87, "highest_NQR_line_MHz": 1.74}, "O8": {"Vzz_1e21_V_per_m2": 9.59, "asymmetry": 0.09, "isotope": "17O", "quadrupole_coupling_size_MHz": 5.94, "highest_NQR_line_MHz": 1.78}, "O9": {"Vzz_1e21_V_per_m2": 9.77, "asymmetry": 0.05, "isotope": "17O", "quadrupole_coupling_size_MHz": 6.05, "highest_NQR_line_MHz": 1.81}, "O10": {"Vzz_1e21_V_per_m2": 10.5, "asymmetry": 0.42, "isotope": "17O", "quadrupole_coupling_size_MHz": 6.48, "highest_NQR_line_MHz": 1.88}, "O11": {"Vzz_1e21_V_per_m2": 9.46, "asymmetry": 0.27, "isotope": "17O", "quadrupole_coupling_size_MHz": 5.85, "highest_NQR_line_MHz": 1.73}, "O12": {"Vzz_1e21_V_per_m2": 10.4, "asymmetry": 0.2, "isotope": "17O", "quadrupole_coupling_size_MHz": 6.47, "highest_NQR_line_MHz": 1.92}, "O13": {"Vzz_1e21_V_per_m2": 9.54, "asymmetry": 0.09, "isotope": "17O", "quadrupole_coupling_size_MHz": 5.9, "highest_NQR_line_MHz": 1.77}, "O14": {"Vzz_1e21_V_per_m2": 10.2, "asymmetry": 0.25, "isotope": "17O", "quadrupole_coupling_size_MHz": 6.29, "highest_NQR_line_MHz": 1.86}, "O15": {"Vzz_1e21_V_per_m2": 9.5, "asymmetry": 0.23, "isotope": "17O", "quadrupole_coupling_size_MHz": 5.88, "highest_NQR_line_MHz": 1.74}, "O16": {"Vzz_1e21_V_per_m2": 9.65, "asymmetry": 0.08, "isotope": "17O", "quadrupole_coupling_size_MHz": 5.98, "highest_NQR_line_MHz": 1.79}, "O17": {"Vzz_1e21_V_per_m2": 10.7, "asymmetry": 0.35, "isotope": "17O", "quadrupole_coupling_size_MHz": 6.63, "highest_NQR_line_MHz": 1.94}, "O18": {"Vzz_1e21_V_per_m2": 9.42, "asymmetry": 0.2, "isotope": "17O", "quadrupole_coupling_size_MHz": 5.83, "highest_NQR_line_MHz": 1.74}, "O19": {"Vzz_1e21_V_per_m2": 10.1, "asymmetry": 0.15, "isotope": "17O", "quadrupole_coupling_size_MHz": 6.24, "highest_NQR_line_MHz": 1.86}, "O20": {"Vzz_1e21_V_per_m2": 9.64, "asymmetry": 0.1, "isotope": "17O", "quadrupole_coupling_size_MHz": 5.97, "highest_NQR_line_MHz": 1.79}, "O21": {"Vzz_1e21_V_per_m2": 11.2, "asymmetry": 0.21, "isotope": "17O", "quadrupole_coupling_size_MHz": 6.93, "highest_NQR_line_MHz": 2.06}, "O22": {"Vzz_1e21_V_per_m2": 9.4, "asymmetry": 0.28, "isotope": "17O", "quadrupole_coupling_size_MHz": 5.82, "highest_NQR_line_MHz": 1.72}, "O23": {"Vzz_1e21_V_per_m2": 9.39, "asymmetry": 0.18, "isotope": "17O", "quadrupole_coupling_size_MHz": 5.81, "highest_NQR_line_MHz": 1.73}, "O24": {"Vzz_1e21_V_per_m2": 9.72, "asymmetry": 0.09, "isotope": "17O", "quadrupole_coupling_size_MHz": 6.02, "highest_NQR_line_MHz": 1.8}}}, "ground_state": {"method": "r²SCAN+U", "program": "dft", "energy_above_hull_meV_per_atom": 11, "magnetic_order": "ferromagnetic", "kind_of_order_is_decided_in_this_method": false}, "notes_on_the_results": {"notes": ["Where the asymmetry is near 1, Vzz's sign and axis say little.", "The remaining notes are on the crystal's structure and ground state.", "The crystal's structure is within 0.1 Å of space group R3.", "The crystal's relaxation began in space group R3 with 36 atoms in the primitive cell, and didn't keep that symmetry.", "The magnetic order is undecided, since the lowest states are too close to rank with confidence. The spins lie 8.5 Å or more apart and hardly couple, so they would be paramagnetic at all but the lowest temperatures.", "The electrons with a U may settle in several states, and this is the lowest that a search found in this cell.", "In our tests on oxides of tetravalent or pentavalent Cr, so narrow a gap in r²SCAN with a U was typically a quarter of HSE06's. So it may be several times too narrow, though the only one that we could set against measurement was too wide."]}, "run_times": {"this_property": ["r²SCAN+U single point with electric field gradients (36 atoms, 120 k-points, spin-polarised): 4.1 min on 16 vCPUs (Intel Xeon)."]}}